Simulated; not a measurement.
{"series": "infrared bands: on α-cristobalite SiO₂(101) with 4.9 single silanols per nm²: H₂O replaces one Cl of grafted HfCl₄ after another", "what_changes": "the number of ligands already replaced", "about": "These values are gathered from the members' own records, and the series may have further members that aren't given here. A pair of members is compared in the methods that have both. The methods disagree on it if two put it in opposite orders, each by more than any stated margin, and it's otherwise too close to tell if one is within that margin. Signs are counted likewise. A percentage is null where the mean size is within the margin. Agreement between methods doesn't show that they're right.", "quantities": [{"quantity": "the harmonic wavenumber of the mean O–H stretch of OH on M, after the step, in cm⁻¹", "methods_and_checks": ["Plane-wave PAW DFT on slabs in VASP 6.6.1, with each method's force constants at its own minimum, for the atoms around the named group alone. In the quantity's name, M stands for an added group's central atom, A for one of the face's own atoms other than C, N, O or a chalcogen, and Hal for a halogen. A mean is over r²SCAN+rVV10's modes of that motion, by our code's assignment, whatever their phase or intensity, so neither it nor a highest mode need be where a member's band peaks. The other methods' modes are matched to those. Anharmonicity, which these values lack, lowers a stretch of H by about 4%, or more if it's hydrogen-bonded. Against 27 measured bands of groups on oxides and nitrides, mostly as powders or films, r²SCAN+rVV10's wavenumbers (with anharmonicity for stretches of H, and otherwise harmonic) are a median 1.5% off, or 27 cm⁻¹, with 11 too high. 25 are within 6%, and the worst is 9% off. Of 24 differences of 20 cm⁻¹ or more between like bands, 19 have the right sign, and their median error is 60%. 2 more measured bands couldn't be matched with a calculated one. 1 hadn't finished, and couldn't turn the verdict. That missed our marks, which were a median of 2.5%, nine in ten within 6%, four signs in five, and differences to 50%."], "members": [{"member": "0", "note": "Here it's the mean O–H stretch of OH on Hf.", "r²SCAN+rVV10": 3805.0, "rev-vdW-DF2": 3683.0, "PBEsol": 3700.0}, {"member": "1", "note": "Here it's the mean O–H stretch of OH on Hf.", "r²SCAN+rVV10": 3874.0, "rev-vdW-DF2": 3752.0, "PBEsol": 3773.0}, {"member": "2", "note": "Here it's the mean O–H stretch of OH on Hf.", "r²SCAN+rVV10": 3862.0, "rev-vdW-DF2": 3738.0, "PBEsol": 3763.0}], "agreement": {"margin": 10.0, "all methods": {"on_each_member's_sign": {"agree": 3, "disagree": 0}, "on_each_pair's_order": {"agree": 2, "disagree": 0, "too_close_to_tell": 1}}, "rev-vdW-DF2 against r²SCAN+rVV10": {"on_each_member's_sign": {"agree": 3, "disagree": 0}, "on_each_pair's_order": {"agree": 3, "disagree": 0}, "mean_difference": -123.0, "mean_absolute_difference_as_percent_of_the_mean_size": 3.2, "mean_absolute_difference_in_changes_between_members_as_percent_of_their_mean_size": 2.9}, "PBEsol against r²SCAN+rVV10": {"on_each_member's_sign": {"agree": 3, "disagree": 0}, "on_each_pair's_order": {"agree": 2, "disagree": 0, "too_close_to_tell": 1}, "mean_difference": -102.0, "mean_absolute_difference_as_percent_of_the_mean_size": 2.6, "mean_absolute_difference_in_changes_between_members_as_percent_of_their_mean_size": 8.7}}}, {"quantity": "the harmonic wavenumber of the highest heavy-atom stretch of OH on M, after the step, in cm⁻¹", "methods_and_checks": ["Plane-wave PAW DFT on slabs in VASP 6.6.1, with each method's force constants at its own minimum, for the atoms around the named group alone. In the quantity's name, M stands for an added group's central atom, A for one of the face's own atoms other than C, N, O or a chalcogen, and Hal for a halogen. A mean is over r²SCAN+rVV10's modes of that motion, by our code's assignment, whatever their phase or intensity, so neither it nor a highest mode need be where a member's band peaks. The other methods' modes are matched to those. Anharmonicity, which these values lack, lowers a stretch of H by about 4%, or more if it's hydrogen-bonded. Against 27 measured bands of groups on oxides and nitrides, mostly as powders or films, r²SCAN+rVV10's wavenumbers (with anharmonicity for stretches of H, and otherwise harmonic) are a median 1.5% off, or 27 cm⁻¹, with 11 too high. 25 are within 6%, and the worst is 9% off. Of 24 differences of 20 cm⁻¹ or more between like bands, 19 have the right sign, and their median error is 60%. 2 more measured bands couldn't be matched with a calculated one. 1 hadn't finished, and couldn't turn the verdict. That missed our marks, which were a median of 2.5%, nine in ten within 6%, four signs in five, and differences to 50%."], "members": [{"member": "0", "note": "Here it's the highest heavy-atom stretch of OH on Hf.", "r²SCAN+rVV10": 582.0, "rev-vdW-DF2": 561.0, "PBEsol": 561.0}, {"member": "1", "note": "Here it's the highest heavy-atom stretch of OH on Hf.", "r²SCAN+rVV10": 717.0, "rev-vdW-DF2": 700.0, "PBEsol": 710.0}, {"member": "2", "note": "Here it's the highest heavy-atom stretch of OH on Hf.", "r²SCAN+rVV10": 698.0, "rev-vdW-DF2": 681.0, "PBEsol": 694.0}], "agreement": {"margin": 10.0, "all methods": {"on_each_member's_sign": {"agree": 3, "disagree": 0}, "on_each_pair's_order": {"agree": 3, "disagree": 0}}, "rev-vdW-DF2 against r²SCAN+rVV10": {"on_each_member's_sign": {"agree": 3, "disagree": 0}, "on_each_pair's_order": {"agree": 3, "disagree": 0}, "mean_difference": -18.3, "mean_absolute_difference_as_percent_of_the_mean_size": 2.8, "mean_absolute_difference_in_changes_between_members_as_percent_of_their_mean_size": 3.0}, "PBEsol against r²SCAN+rVV10": {"on_each_member's_sign": {"agree": 3, "disagree": 0}, "on_each_pair's_order": {"agree": 3, "disagree": 0}, "mean_difference": -10.7, "mean_absolute_difference_as_percent_of_the_mean_size": 1.6, "mean_absolute_difference_in_changes_between_members_as_percent_of_their_mean_size": 12.6}}}]}